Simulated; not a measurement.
{"formula": "La2H4S", "space_group": "R-3m", "property": "refractive index and optical absorption", "method": {"name": "r²SCAN by independent particles, moved to HSE06's gap, without excitons, local fields, phonons or spin–orbit coupling", "program": "dft", "known_error": "In our tests on 54 crystals with direct gaps over 1.2 eV, it missed the refractive index measured below the gap by 3% on average, while Abbe numbers were about a quarter too high, and absorption near the edge was often only half the measured."}, "notes": ["r²SCAN misplaces the f levels of La, so the transitions from or to them are unreliable.", "The onsets share the error of HSE06's gap. In our tests on 150 semiconductors to which it gave 1 to 4 eV, HSE06 missed the measured gap by 0.3 eV on average, and was up to about 1 eV too narrow in ionic ones.", "The remaining notes are on the crystal's structure and ground state.", "The gap in r²SCAN is typically 20 to 30% too narrow, by our tests."], "values": {"refractive_index_at_long_wavelengths": 2.43, "electronic_permittivity": 5.91, "refractive_index_at_589_nm": 2.57, "refractive_index_at_589_nm_by_polarisation": {"across c": 2.6, "along c": 2.52}, "birefringence_at_long_wavelengths": 0.075, "birefringence_at_589_nm": 0.083, "abbe_number": 13, "onset_of_direct_absorption_at_1_per_μm_eV": 3.16, "onset_above_band_gap_eV": 0.36, "onset_of_direct_absorption_at_10_per_μm_eV": 3.85, "direct_absorption_at_589_nm_per_μm": 0, "efficiency_of_an_ideal_solar_cell_0.5_μm_thick_by_direct_absorption_percent": 3.6}, "structure": {"cell": {"a": 4.017, "c": 22.106}, "sites": [["La", "6c", 0, 0, 0.2457], ["H", "6c", 0, 0, 0.1359], ["H", "6c", 0, 0, 0.431], ["S", "3a", 0, 0, 0]], "relaxed_in": "r²SCAN", "starting_structure": "a calculated one from the Alexandria database"}, "ground_state": {"method": "r²SCAN", "program": "dft", "energy_above_hull_meV_per_atom": 0, "magnetic_order": "none"}, "notes_on_the_results": {"notes": ["Every transition is moved up by 0.48 eV, which makes the least direct gap 2.91 eV, as in HSE06. The band gap in HSE06 is 2.80 eV, and without phonons nothing is absorbed between the two.", "The transition across r²SCAN's least direct gap, at Γ, is weak: its Kane energy 2|p|²/m is 0.90 eV, as a mean over polarisations (0.00 across c and 2.7 along c). The first transition at that point whose mean Kane energy is 1 eV or more lies 0.37 eV higher.", "Some polarisation reaches 1 per μm at 2.95 eV, and at 3.26 eV all of them do, a spread of 0.30 eV. By axis, it is first reached at 3.26 eV across c and 2.95 eV along c.", "Up to 10 eV, the mean ε₂, smoothed by 0.1 eV, has peaks of 10 at 5.2 eV and 9.5 at 7.5 eV.", "Sunlight (AM1.5G) offers 3.1 mA/cm² above the band gap of 2.80 eV, of which a film 500 nm thick on a mirror, with no reflection at its front, absorbs 1.6 by direct transitions. With only the radiative loss of a perfect absorber with that gap, a film's efficiency would be 3.6%."]}, "run_times": {"this_property": ["HSE06 single point with band energies (7 atoms, 100 k-points, bands at 4 k-points): 8 s on 16 vCPUs (Intel Xeon).", "r²SCAN single point with independent-particle optics (7 atoms, 196 k-points, 63 bands, k·p interpolation between the k-points): 15 s on 4 vCPUs (AMD EPYC).", "r²SCAN single point with independent-particle optics (7 atoms, 196 k-points, 1 k-point for the optics, 35 empty bands): 4 s on 4 vCPUs (AMD EPYC).", "Together these used 3.4 vCPU-minutes."]}}